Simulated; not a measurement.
{"material": "HfNi₂Ga on Si(001)", "family": "metallic compounds on silicon and germanium", "design": {"semiconductor": "Si", "face": "(001)", "contact": "HfNi2Ga"}, "name": "HfNi₂Ga on Si(001)", "semiconductor": "Si", "semiconductor_face": "(001)", "contact": "HfNi2Ga", "contact_structure": "relaxed from COD 1523077", "contact_space_group": "Fm-3m", "spin": "none, so any magnetic order is left out", "terminating_element": null, "segregated_element": null, "method": "Periodic cells of alternating semiconductor and contact, each with two interfaces and its own orientation of the contact, which takes the strain. The learned potential PET-MAD chose each cell's endings and arrangement. Our DFT code then relaxed all but the semiconductor's middle in r²SCAN (PAW, 480 eV). A barrier joins r²SCAN's Fermi level to the bulk's HSE06 band edges through the electrostatic potential in that middle, with spin–orbit coupling in the valence edge. It and the interface energy are means of the cell's two interfaces. The interface energy is against the bulk semiconductor and the strained contact, whose strain energy is the learned potential's, at the chemical potentials given, which are in the middle of any range that is left free, and against the pure element for any added atoms. That with no reservoir has each cell at the potentials that favour it least, of those that the two crystals allow. A relaxation has settled once its forces are under 0.12 eV/Å and the next step promises under 0.03 eV, or once they are under 0.35 eV/Å and two steps have gained under 0.03 eV.", "check_against_measurements": {"summary": "This method failed its comparison with measurements on such contacts. Against published barriers of 12 compound contacts on Si and Ge, half of them sputtered nitrides and most with one reading, it was 0.30 eV off (root mean square). The difference between two contacts was 0.36 eV off, which is worse than the 0.26 eV of predicting none, and had the right sign in only 7 of 18 pairs that differ by 0.2 eV or more. Three of the nitrides, including the worst miss, had an amorphous layer at the interface, which the calculation lacks, but it fails without them too. SiGe and interface energies are unchecked. So these values are this method's, and aren't known to be a real contact's.", "properties": {}}, "notes": ["every interface is clean and at 0 K; the search lets the outer 3 to 4 Å of each crystal mix, which for a reactive metal can take up most or all of the contact, as that may be only 11 Å thick", "the search is short and can miss the lowest arrangement, and the barriers have no image lowering or band bending", "the k-mesh is shifted to leave out the zone's centre, so states at a band's very edge aren't sampled; a negative barrier means that the Fermi level lies in the band, and its size is rough", "VASP supplied the band edges' small steps from the k-mesh to the true extrema, and the spin–orbit shift"], "caution": "Some of these results are doubtful; see the notes after them.", "electron_barrier_eV": 0.43, "hole_barrier_eV": 0.68, "hse06_band_gap_eV": 1.12, "interface_energy_J_per_m2": 0.35, "interface_energy_with_no_reservoir_J_per_m2": 0.99, "values_are": "means over the cells", "cells_without_a_result": 0, "barrier_standard_error_eV": 0.19, "barrier_standard_error_is": "from the difference between a cell's two interfaces", "chemical_potentials_against_the_elements_eV": {"Si": 0.0, "Hf": -0.74, "Ni": -0.37, "Ga": -0.74}, "cells": [{"contact_face": "(100)", "contact_strains_percent": [1.0, 1.0], "area_angstrom2": 74.0, "formula": "Ga16Hf17Ni41Si88", "electron_barrier_eV": 0.43, "hole_barrier_eV": 0.68, "interface_energy_J_per_m2": 0.35, "rough_electron_barriers_at_the_semiconductors_upper_and_lower_faces_from_the_field_in_its_middle_eV": [0.24, 0.63], "depth_of_the_deepest_atom_whose_bonding_differs_from_the_bulks_angstrom": 4.2, "k_mesh": [4, 4, 1], "largest_force_eV_per_angstrom": 0.088, "relaxation_settled": true, "thickest_mixed_layer_angstrom": 3.4, "contact_atoms": 74, "contact_atoms_over_3.6_angstrom_from_the_semiconductors": 34, "structure_from_the_learned_potential": {"lattice_angstrom": [[3.846, 7.693, 0.0], [-7.693, 3.846, 0.0], [4.087, -0.397, 36.445]], "species": ["Ni", "Ni", "Ni", "Ni", "Ni", "Ni", "Ni", "Ni", "Ga", "Hf", "Ga", "Ga", "Ga", "Hf", "Hf", "Ni", "Ni", "Si", "Hf", "Si", "Ni", "Ni", "Si", "Ni", "Si", "Ni", "Si", "Si", "Ni", "Si", "Ni", "Ni", "Si", "Si", "Si", "Si", "Si", "Si", "Si", "Si", "Si", "Si", "Si", "Si", "Si", "Si", "Si", "Si", "Si", "Si", "Si", "Si", "Si", "Si", "Si", "Si", "Si", "Si", "Si", "Si", "Si", "Si", "Si", "Si", "Si", "Si", "Si", "Si", "Si", "Si", "Si", "Si", "Si", "Si", "Si", "Si", "Si", "Si", "Si", "Si", "Si", "Si", "Si", "Si", "Si", "Si", "Si", "Si", "Si", "Si", "Si", "Si", "Si", "Si", "Si", "Si", "Si", "Si", "Si", "Si", "Si", "Si", "Si", "Si", "Si", "Hf", "Si", "Si", "Si", "Si", "Si", "Ni", "Ni", "Ni", "Ni", "Si", "Ni", "Si", "Ni", "Hf", "Ni", "Ni", "Si", "Hf", "Hf", "Ga", "Hf", "Ga", "Ga", "Ga", "Ni", "Ni", "Ni", "Ni", "Ni", "Ni", "Ni", "Ni", "Ga", "Ga", "Ga", "Ga", "Hf", "Hf", "Hf", "Hf", "Ni", "Ni", "Ni", "Ni", "Ni", "Ni", "Ni", "Ni", "Ga", "Ga", "Ga", "Ga", "Hf", "Hf", "Hf", "Hf"], "cartesian_positions_angstrom": [[0.776, 8.644, -15.563], [-3.759, 3.65, -15.549], [-1.853, 7.573, -15.579], [-2.75, 10.374, -15.487], [-4.759, 6.588, -15.403], [-0.967, 4.715, -15.187], [1.551, 4.867, -14.678], [0.398, 2.551, -14.62], [-5.6, 4.558, -14.255], [2.673, 7.668, -14.227], [-3.616, 8.451, -14.158], [-0.083, 6.719, -14.067], [-1.99, 2.76, -14.02], [-2.93, 5.663, -13.635], [-0.763, 9.481, -13.647], [-3.12, 10.559, -12.944], [-5.384, 6.808, -12.837], [2.333, 5.408, -12.577], [-0.207, 4.261, -12.505], [0.548, 1.517, -12.481], [-5.104, 4.2, -11.956], [1.0, 7.229, -11.919], [-1.178, 7.534, -11.753], [-3.455, 8.011, -11.695], [-2.918, 3.608, -11.662], [-1.53, 1.789, -11.521], [3.137, 7.417, -11.251], [-1.999, 9.831, -11.196], [-2.134, 5.673, -11.018], [-4.343, 6.048, -10.793], [1.828, 4.243, -10.627], [0.023, 9.39, -10.534], [0.063, 5.819, -10.23], [0.059, 2.614, -10.14], [-3.926, 9.446, -9.856], [-2.076, 1.98, -9.07], [-5.752, 5.826, -8.912], [-1.933, 5.766, -8.827], [-1.625, 9.604, -8.831], [1.803, 5.719, -8.607], [-1.963, 3.816, -7.541], [-5.73, 3.866, -7.546], [1.937, 7.81, -7.537], [-1.905, 7.682, -7.494], [-5.792, 7.621, -7.355], [0.024, 7.703, -6.133], [-3.849, 3.857, -6.128], [-3.817, 7.697, -6.098], [-7.671, 3.856, -6.165], [-0.068, 3.821, -6.105], [0.0, 9.616, -4.76], [-3.846, 5.77, -4.76], [-3.846, 9.616, -4.76], [0.0, 1.923, -4.76], [0.0, 5.77, -4.76], [1.923, 5.77, -3.4], [-1.923, 1.923, -3.4], [-1.923, 5.77, -3.4], [-1.923, 9.616, -3.4], [-5.77, 5.77, -3.4], [1.923, 7.693, -2.04], [-1.923, 3.846, -2.04], [-1.923, 7.693, -2.04], [-5.77, 3.846, -2.04], [-5.77, 7.693, -2.04], [-3.846, 7.693, -0.68], [-7.693, 3.846, -0.68], [0.0, 3.846, -0.68], [0.0, 7.693, -0.68], [-3.846, 3.846, -0.68], [-3.846, 9.616, 0.68], [0.0, 1.923, 0.68], [0.0, 5.77, 0.68], [0.0, 9.616, 0.68], [-3.846, 5.77, 0.68], [-1.923, 5.77, 2.04], [-1.923, 9.616, 2.04], [-5.77, 5.77, 2.04], [1.923, 5.77, 2.04], [-1.923, 1.923, 2.04], [-1.923, 7.693, 3.4], [-5.77, 3.846, 3.4], [-5.77, 7.693, 3.4], [1.923, 7.693, 3.4], [-1.923, 3.846, 3.4], [0.0, 3.846, 4.76], [0.0, 7.693, 4.76], [-3.846, 3.846, 4.76], [-3.846, 7.693, 4.76], [-3.846, 11.539, 4.76], [0.002, 5.754, 6.166], [-0.038, 9.618, 6.104], [-3.795, 5.777, 6.109], [-3.824, 9.605, 6.123], [-0.064, 1.935, 6.1], [-5.777, 5.765, 7.348], [-2.01, 1.998, 7.493], [-1.911, 9.563, 7.505], [1.968, 5.752, 7.496], [-1.926, 5.766, 7.573], [-5.781, 3.858, 8.712], [1.961, 7.704, 8.829], [-5.707, 7.61, 8.825], [-1.857, 7.682, 8.946], [-2.06, 3.93, 9.067], [-0.046, 1.988, 9.323], [0.073, 4.624, 10.118], [-3.812, 7.473, 10.265], [0.154, 7.381, 10.294], [-4.131, 4.237, 10.385], [-4.344, 9.814, 10.761], [-6.54, 3.656, 10.81], [-5.473, 6.073, 10.916], [2.352, 8.047, 11.078], [-1.757, 7.794, 11.368], [-1.03, 9.935, 11.567], [1.195, 5.959, 11.618], [0.3, 1.501, 11.919], [-3.218, 5.744, 11.901], [-2.164, 3.131, 11.969], [0.474, 3.693, 12.121], [-4.56, 8.091, 12.311], [-1.001, 5.509, 12.744], [0.266, 8.096, 13.273], [-3.456, 10.289, 13.344], [-2.609, 7.394, 13.675], [-5.38, 6.11, 13.8], [-4.503, 3.27, 13.793], [1.418, 5.222, 13.84], [-0.877, 1.288, 13.922], [-2.774, 4.881, 14.3], [-0.497, 3.677, 14.445], [-0.647, 6.242, 14.997], [-4.39, 8.328, 15.074], [-2.668, 2.319, 15.075], [2.25, 7.105, 15.27], [-1.628, 9.115, 15.187], [-6.524, 4.194, 15.205], [-5.479, 6.215, 16.683], [-1.647, 4.295, 16.519], [-3.566, 10.062, 16.638], [0.31, 8.094, 16.493], [-2.65, 7.067, 16.5], [1.182, 5.085, 16.6], [-4.479, 3.482, 16.526], [-0.613, 1.559, 16.612], [-4.495, 8.136, 18.081], [-0.683, 6.228, 17.993], [-6.517, 4.294, 18.132], [-2.648, 2.324, 17.992], [-1.602, 9.086, 17.858], [2.194, 7.103, 18.075], [-3.507, 5.266, 18.046], [0.47, 3.256, 18.294], [-4.496, 3.293, 19.416], [-0.766, 1.383, 19.487], [-2.558, 7.153, 19.558], [1.286, 5.247, 19.623], [-1.669, 4.302, 19.469], [-5.254, 6.144, 19.66], [0.157, 8.163, 19.512], [-3.396, 9.928, 19.613]]}, "structure_relaxed_in_r2scan": {"lattice_angstrom": [[3.846, 7.693, 0.0], [-7.693, 3.846, 0.0], [4.051, -0.382, 36.452]], "species": ["Ni", "Ni", "Ni", "Ni", "Ni", "Ni", "Ni", "Ni", "Ga", "Hf", "Ga", "Ga", "Ga", "Hf", "Hf", "Ni", "Ni", "Si", "Hf", "Si", "Ni", "Ni", "Si", "Ni", "Si", "Ni", "Si", "Si", "Ni", "Si", "Ni", "Ni", "Si", "Si", "Si", "Si", "Si", "Si", "Si", "Si", "Si", "Si", "Si", "Si", "Si", "Si", "Si", "Si", "Si", "Si", "Si", "Si", "Si", "Si", "Si", "Si", "Si", "Si", "Si", "Si", "Si", "Si", "Si", "Si", "Si", "Si", "Si", "Si", "Si", "Si", "Si", "Si", "Si", "Si", "Si", "Si", "Si", "Si", "Si", "Si", "Si", "Si", "Si", "Si", "Si", "Si", "Si", "Si", "Si", "Si", "Si", "Si", "Si", "Si", "Si", "Si", "Si", "Si", "Si", "Si", "Si", "Si", "Si", "Si", "Si", "Hf", "Si", "Si", "Si", "Si", "Si", "Ni", "Ni", "Ni", "Ni", "Si", "Ni", "Si", "Ni", "Hf", "Ni", "Ni", "Si", "Hf", "Hf", "Ga", "Hf", "Ga", "Ga", "Ga", "Ni", "Ni", "Ni", "Ni", "Ni", "Ni", "Ni", "Ni", "Ga", "Ga", "Ga", "Ga", "Hf", "Hf", "Hf", "Hf", "Ni", "Ni", "Ni", "Ni", "Ni", "Ni", "Ni", "Ni", "Ga", "Ga", "Ga", "Ga", "Hf", "Hf", "Hf", "Hf"], "cartesian_positions_angstrom": [[0.809, 8.617, -15.538], [-3.732, 3.648, -15.554], [-1.842, 7.569, -15.576], [-2.776, 10.398, -15.506], [-4.731, 6.559, -15.441], [-0.979, 4.703, -15.2], [1.554, 4.851, -14.692], [0.396, 2.561, -14.58], [-5.585, 4.562, -14.259], [2.679, 7.63, -14.229], [-3.613, 8.44, -14.181], [-0.082, 6.709, -14.08], [-1.985, 2.736, -14.008], [-2.944, 5.657, -13.645], [-0.763, 9.49, -13.666], [-3.084, 10.573, -12.961], [-5.374, 6.798, -12.814], [2.355, 5.383, -12.627], [-0.219, 4.274, -12.513], [0.543, 1.5, -12.474], [-5.068, 4.228, -11.947], [0.993, 7.128, -11.884], [-1.173, 7.514, -11.78], [-3.447, 8.006, -11.688], [-2.904, 3.58, -11.701], [-1.512, 1.791, -11.427], [3.147, 7.394, -11.307], [-1.996, 9.814, -11.209], [-2.174, 5.674, -11.029], [-4.37, 6.084, -10.775], [1.785, 4.4, -10.653], [0.018, 9.408, -10.505], [0.0, 5.818, -10.17], [0.094, 2.684, -10.159], [-3.926, 9.47, -9.862], [-2.076, 1.961, -9.059], [-5.765, 5.846, -8.892], [-1.97, 5.757, -8.817], [-1.62, 9.621, -8.836], [1.797, 5.698, -8.586], [-1.961, 3.8, -7.54], [-5.732, 3.872, -7.541], [1.942, 7.797, -7.541], [-1.924, 7.69, -7.499], [-5.794, 7.616, -7.324], [0.019, 7.704, -6.141], [-3.847, 3.856, -6.127], [-3.818, 7.7, -6.086], [-7.674, 3.853, -6.162], [-0.073, 3.818, -6.095], [0.0, 9.616, -4.76], [-3.846, 5.77, -4.76], [-3.846, 9.616, -4.76], [0.0, 1.923, -4.76], [0.0, 5.77, -4.76], [1.923, 5.77, -3.4], [-1.923, 1.923, -3.4], [-1.923, 5.77, -3.4], [-1.923, 9.616, -3.4], [-5.77, 5.77, -3.4], [1.923, 7.693, -2.04], [-1.923, 3.846, -2.04], [-1.923, 7.693, -2.04], [-5.77, 3.846, -2.04], [-5.77, 7.693, -2.04], [-3.846, 7.693, -0.68], [-7.693, 3.846, -0.68], [0.0, 3.846, -0.68], [0.0, 7.693, -0.68], [-3.846, 3.846, -0.68], [-3.846, 9.616, 0.68], [0.0, 1.923, 0.68], [0.0, 5.77, 0.68], [0.0, 9.616, 0.68], [-3.846, 5.77, 0.68], [-1.923, 5.77, 2.04], [-1.923, 9.616, 2.04], [-5.77, 5.77, 2.04], [1.923, 5.77, 2.04], [-1.923, 1.923, 2.04], [-1.923, 7.693, 3.4], [-5.77, 3.846, 3.4], [-5.77, 7.693, 3.4], [1.923, 7.693, 3.4], [-1.923, 3.846, 3.4], [0.0, 3.846, 4.76], [0.0, 7.693, 4.76], [-3.846, 3.846, 4.76], [-3.846, 7.693, 4.76], [-3.846, 11.539, 4.76], [-0.002, 5.754, 6.159], [-0.047, 9.613, 6.107], [-3.779, 5.776, 6.105], [-3.822, 9.603, 6.121], [-0.047, 1.932, 6.091], [-5.757, 5.77, 7.334], [-1.991, 1.982, 7.459], [-1.916, 9.566, 7.515], [1.963, 5.74, 7.48], [-1.921, 5.758, 7.585], [-5.762, 3.866, 8.713], [1.918, 7.682, 8.817], [-5.726, 7.617, 8.806], [-1.888, 7.675, 8.957], [-2.038, 3.909, 9.06], [-0.047, 1.955, 9.321], [0.069, 4.589, 10.115], [-3.841, 7.524, 10.252], [0.16, 7.426, 10.319], [-4.137, 4.248, 10.397], [-4.327, 9.858, 10.792], [-6.483, 3.665, 10.834], [-5.464, 6.087, 10.955], [2.329, 8.087, 11.05], [-1.745, 7.785, 11.36], [-1.008, 9.938, 11.607], [1.184, 5.952, 11.595], [0.278, 1.503, 11.913], [-3.214, 5.765, 11.885], [-2.169, 3.141, 11.957], [0.438, 3.7, 12.15], [-4.538, 8.109, 12.326], [-1.001, 5.544, 12.729], [0.302, 8.111, 13.273], [-3.477, 10.325, 13.37], [-2.601, 7.42, 13.667], [-5.372, 6.104, 13.754], [-4.484, 3.273, 13.816], [1.415, 5.238, 13.83], [-0.833, 1.344, 13.953], [-2.742, 4.896, 14.262], [-0.507, 3.725, 14.472], [-0.638, 6.279, 14.984], [-4.404, 8.295, 15.057], [-2.665, 2.31, 15.118], [2.225, 7.124, 15.256], [-1.622, 9.124, 15.179], [-6.475, 4.266, 15.203], [-5.481, 6.22, 16.651], [-1.663, 4.302, 16.527], [-3.574, 10.071, 16.62], [0.296, 8.103, 16.523], [-2.625, 7.097, 16.486], [1.182, 5.115, 16.602], [-4.505, 3.471, 16.557], [-0.628, 1.535, 16.657], [-4.481, 8.092, 18.067], [-0.693, 6.205, 18.043], [-6.532, 4.29, 18.168], [-2.654, 2.341, 18.012], [-1.627, 9.11, 17.895], [2.201, 7.113, 18.074], [-3.497, 5.3, 18.046], [0.499, 3.245, 18.253], [-4.514, 3.308, 19.43], [-0.776, 1.401, 19.51], [-2.567, 7.148, 19.57], [1.278, 5.239, 19.608], [-1.661, 4.279, 19.464], [-5.271, 6.145, 19.675], [0.16, 8.166, 19.495], [-3.434, 9.924, 19.598]]}}], "notes_on_the_results": {"notes": ["in its cell the two crystals have mixed, so the interface isn't abrupt: the barrier there is that of the mixed layer found, and not of the contact's own crystal and face, and the interface energy includes the heat of that reaction, as far as this thin cell and short search let it go", "the search could add or remove atoms at the chemical potentials given, as if from a reservoir, and the interface energy includes what that gained; had the two crystals been their only source, with pure elements left over, the same cells would give 0.99 J/m², or less if those elements reacted in turn"]}, "run_times": ["structure search with the learned potential PET-MAD (162 atoms): 868 s on 16 vCPUs (AMD EPYC).", "r²SCAN relaxation in our DFT code (162 atoms): 160 s on 16 vCPUs (Intel Xeon).", "r²SCAN single point in our DFT code (162 atoms): 1,541 s on 16 vCPUs (AMD EPYC)."]}